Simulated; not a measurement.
{"what": "The passage of one Re atom through monolayer 1H-MoSe₂ with O in place of one Se of the upper face.", "series": ["Metals through monolayer 1H-MoSe₂ with O in place of one Se of the upper face (the metal changes)", "Re through openings in monolayer 1H-MoSe₂ (the opening changes)", "Re through sheets with O in place of one chalcogen of the upper face (the sheet changes)"], "method": "Plane-wave PAW DFT in our DFT code, with a smooth cutoff about 540 eV, Gaussian smearing of 0.01 eV, a dipole correction and a search for lower electronic states at each minimum and top. Structures, and every value that names no other method, are from r²SCAN+rVV10 on Γ alone, at its own lattice constant. The values of HSE06+rVV10, rev-vdW-DF2, RPBE are single points at those structures, and not their own minima or saddles. HSE06's rVV10 has our DFT code's own fitted damping. RPBE has no dispersion. Each value under energies includes the change that r²SCAN+rVV10 gave on a Γ-centred 3×3 k-mesh. The periodic cell is neutral, with one guest, and the sheet free-standing, with no substrate, metal film or field. Energies are static, with no zero-point or thermal terms, and with collinear spin and no spin–orbit coupling.", "search": "The learned potential PET-MAD-S 1.6 proposed the structures: it dropped the atom on up to ten spots of each face (or of one, where they're alike) and put it at 16 random places in the sheet, all within 2.5 Å of the defect's middle, and relaxed 14 ways through, of which 3 had their minima relaxed in DFT. The minima and tops given here were then relaxed in r²SCAN+rVV10, with every atom free and the cell fixed, the tops by a climbing elastic band. The atom was also dropped into the widest channel, and straight over the potential's best landing, in r²SCAN+rVV10 itself. The path is the lowest over all those hops, which may be joined through copies by symmetry. Hops that looked far lower than the highest weren't climbed. No path was tried on which the atom stays behind in place of one of the sheet's, so a lower route may exist.", "lab_check": "The barriers are unchecked, as we found no measured one for a metal's passage through a known opening. Against related measurements, mostly on supported sheets or bulk crystals, r²SCAN+rVV10 missed two of our marks. Taking a top under the free atom's energy plus 0.3 eV as passable, it gave 4 of 5 reported outcomes (3 of them inferred with DFT's help), but not the only one that was blocked, Au at bilayer silica. For K on graphene it gave a binding 46% (0.46 eV) stronger, and a height just over 7% lower, than those on graphite, against marks of 25% and 7%. It met our marks on 6 bond lengths in graphene's holes (1.2% off on average; 4 are EXAFS fits of N-doped carbon powders) and on adatoms' sites and magnetism (5 of 6 right, but not Co's site).", "known_errors": "The search can miss a lower path or minimum. A second one, with other random starts and twice the effort, moved 5 of 58 random cases' barriers by over 0.1 eV: one down by 0.4 eV (53%), and four up by 8 to 14%. Another learned potential led DFT to a barrier over 0.1 eV lower in 2 of 27 (by 4 to 5%), and to such a deeper minimum in 1 of 28 (by 7% of its binding). Cells about twice as large moved 10 barriers by 0.05 eV on average (1.5% of their mean, but 45% of the smallest), and their binding energies by up to 7%, though the cases that depend most on the k-mesh weren't among them. In 4 cases VASP, on the same structures, differed by up to 0.02 eV in the barrier (at most 8%) and up to 0.13 eV in the binding energy (29% of that one).", "definitions": "A minimum counts if the guest has pulled none of the sheet's atoms from its place and lies within 3.3 Å of the defect's axis, or else only where no other was found. A landing is the lowest such one that an atom dropped from that side relaxed into, which can lie within the sheet, or at which the proposed paths stopped at over 2.2 Å from the middle on that side, if the way from there has the same top. A barrier is the path's top over that landing, so it leaves out the energy to get away again afterwards. The binding energy is the free atom's and the empty sheet's, less that of the deepest minimum that counts, which needn't lie on the path. A height is over the sheet's middle plane, as that lies about the atom. The solid metal is hcp Re.", "empty_sheet": {"cell": "Mo27Se53O1", "unstrained_lattice_constant_A": 3.304, "faces_are_alike": false, "widest_straight_channel_radius_to_the_nuclei_A": 1.83, "cell_moment_muB": {"r²SCAN+rVV10": 0.0, "HSE06+rVV10": 0.0, "rev-vdW-DF2": 0.0, "RPBE": 0.0}, "highest_filled_and_lowest_empty_level_from_the_upper_vacuum_eV": {"r²SCAN+rVV10": [-5.63, -4.09], "HSE06+rVV10": [-5.86, -3.95]}, "about": "This is the lowest form that was found from starts near the plain cut. One whose atoms have hopped to other sites could be lower.", "largest_move_as_the_opening_relaxed_A": 0.25}, "free_atom_moment_muB": {"r²SCAN+rVV10": 5.0, "HSE06+rVV10": 5.0, "rev-vdW-DF2": 5.0, "RPBE": 5.0}, "outcome": "A trap lies on the path, out of which the atom has to climb about 1.1 eV in r²SCAN+rVV10, more than the barrier from above.", "energies": {"barrier_from_above_eV": {"r²SCAN+rVV10": 0.23, "HSE06+rVV10": 0.26, "rev-vdW-DF2": 0.21, "RPBE": 0.2}, "barrier_from_below_eV": {"r²SCAN+rVV10": 1.78, "HSE06+rVV10": 1.91, "rev-vdW-DF2": 1.65, "RPBE": 1.7}, "binding_energy_eV": {"r²SCAN+rVV10": 3.44, "HSE06+rVV10": 3.24, "rev-vdW-DF2": 3.54, "RPBE": 2.46}, "top_over_the_free_atom_eV": {"r²SCAN+rVV10": -1.67, "HSE06+rVV10": -1.32, "rev-vdW-DF2": -1.9, "RPBE": -0.76}, "deepest_minimum_over_the_solid_metal_eV": {"r²SCAN+rVV10": 4.51}, "top_over_the_solid_metal_eV": {"r²SCAN+rVV10": 6.29}}, "agreement": {"barrier_from_above": "The 4 functionals span 0.06 eV (26% of r²SCAN+rVV10's value), and agree on the sign.", "binding_energy": "The 4 functionals span 1.08 eV (31% of r²SCAN+rVV10's value), and agree on the sign.", "top_over_the_free_atom": "The 4 functionals span 1.14 eV (68% of r²SCAN+rVV10's value), and agree on the sign."}, "landing_from_above": {"height_A": 1.99, "nearest_neighbours_A": {"O": [2.15], "Mo": [2.23], "Se": [2.34, 2.35]}, "guest_hirshfeld_moment_muB": 0.71, "guest_bader_charge_e": 0.59, "sheet_bonds_opened": ["Mo–Se from 2.54 to 3.48 Å", "Mo–Se from 2.54 to 3.40 Å"], "largest_move_of_a_sheet_atom_A": 0.57, "cell_moment_muB": {"r²SCAN+rVV10": 1.0, "HSE06+rVV10": 1.0, "rev-vdW-DF2": 1.0, "RPBE": 1.0}, "highest_filled_and_lowest_empty_level_from_the_upper_vacuum_eV": {"r²SCAN+rVV10": [-4.96, -4.27], "HSE06+rVV10": [-5.24, -4.14]}}, "landing_from_below": {"height_A": -1.47, "nearest_neighbours_A": {"Mo": [2.21], "Se": [2.35, 2.35, 2.39]}, "guest_hirshfeld_moment_muB": 0.4, "guest_bader_charge_e": 0.49, "sheet_bonds_opened": ["Mo–Se from 2.54 to 3.47 Å", "Mo–Se from 2.52 to 3.78 Å", "Mo–Se from 2.52 to 3.78 Å"], "largest_move_of_a_sheet_atom_A": 1.04, "cell_moment_muB": {"r²SCAN+rVV10": 1.0, "HSE06+rVV10": 1.0, "rev-vdW-DF2": 1.0, "RPBE": 1.0}, "highest_filled_and_lowest_empty_level_from_the_upper_vacuum_eV": {"r²SCAN+rVV10": [-4.65, -4.08], "HSE06+rVV10": [-5.05, -3.9]}}, "top_of_the_path": {"height_A": 1.9, "nearest_neighbours_A": {"O": [2.06], "Mo": [2.2], "Se": [2.36, 2.36]}, "guest_hirshfeld_moment_muB": 0.36, "guest_bader_charge_e": 0.65, "sheet_bonds_opened": ["Mo–Se from 2.54 to 3.48 Å", "Mo–Se from 2.54 to 3.48 Å"], "largest_move_of_a_sheet_atom_A": 0.58, "cell_moment_muB": {"r²SCAN+rVV10": 1.0, "HSE06+rVV10": 1.0, "rev-vdW-DF2": 1.0, "RPBE": 1.0}, "highest_filled_and_lowest_empty_level_from_the_upper_vacuum_eV": {"r²SCAN+rVV10": [-4.84, -4.25], "HSE06+rVV10": [-5.15, -4.06]}, "energy_of_bending_the_sheet_alone_eV": 4.54}, "path": {"about": "From above to below, in r²SCAN+rVV10, without the finer mesh. Energies count from the landing from above, and the images' include the smearing's entropy.", "steps": [{"minimum_eV": 0.0, "height_A": 1.99, "nearest_neighbours_A": {"O": [2.15], "Mo": [2.23], "Se": [2.34, 2.35]}}, {"hop": "climbed", "top_eV": 0.22, "images_height_A": [1.99, 1.9, 1.44, 1.4, 1.3], "images_eV": [0.0, 0.22, -1.19, -0.98, -1.21], "images_cell_moment_muB": [1.0, 1.0, 1.0, 1.0, 1.0], "its_dips_relaxed": [{"minimum_eV": -1.24, "height_A": 1.4, "nearest_neighbours_A": {"O": [1.9], "Mo": [2.21, 3.21, 3.21], "Se": [2.4, 2.4]}}]}, {"minimum_eV": -1.21, "height_A": 1.3, "nearest_neighbours_A": {"O": [1.96], "Mo": [2.24, 2.75, 2.88], "Se": [2.43, 2.65, 2.69]}}, {"hop": "climbed", "top_eV": -0.21, "images_height_A": [1.3, 1.19, 0.96, 0.84, 0.88, 0.46, -0.01], "images_eV": [-1.21, -0.92, -0.21, -0.39, -0.44, -0.24, -0.54], "images_cell_moment_muB": [1.0, 1.0, 1.0, 1.0, 1.0, 1.0, 1.0], "its_dips_relaxed": [{"minimum_eV": -0.46, "height_A": 0.86, "nearest_neighbours_A": {"O": [2.04], "Se": [2.43, 2.46, 2.67, 2.83], "Mo": [2.44, 2.74, 2.77]}}]}, {"minimum_eV": -0.54, "height_A": -0.01, "nearest_neighbours_A": {"O": [2.17], "Se": [2.44, 2.47, 2.61, 2.75, 2.8], "Mo": [2.45, 2.52, 2.57]}}, {"hop": "climbed", "top_eV": -0.13, "images_height_A": [-0.01, -0.11, -0.81, -0.66, -1.46, -1.44], "images_eV": [-0.54, -0.13, -0.53, -1.25, -1.56, -0.75], "images_cell_moment_muB": [1.0, 1.0, 1.0, 1.0, 1.0, 1.0], "its_dips_relaxed": [{"minimum_eV": -1.57, "height_A": -1.48, "nearest_neighbours_A": {"Mo": [2.21], "Se": [2.35, 2.35, 2.39]}}]}, {"minimum_eV": -0.75, "height_A": -1.44, "nearest_neighbours_A": {"Mo": [2.25, 2.88, 2.89], "Se": [2.38, 2.4, 2.61, 2.62]}}, {"hop": "climbed", "top_eV": -0.65, "images_height_A": [-1.44, -1.4, -1.47, -1.53, -1.47], "images_eV": [-0.75, -0.65, -1.04, -1.45, -1.57], "images_cell_moment_muB": [1.0, 1.0, 1.0, 1.0, 1.0]}, {"minimum_eV": -1.57, "height_A": -1.47, "nearest_neighbours_A": {"Mo": [2.21], "Se": [2.35, 2.35, 2.39]}}], "crosses_this_far_from_the_axis_A": 1.7, "higher_paths_tops_eV": [0.32, 0.94]}, "structures": {"about": "Cartesian positions in Å, from r²SCAN+rVV10, of the guest and of 24 of the sheet's atoms about its way.", "cell": [[14.866, 8.583, 0.0], [-14.866, 8.583, 0.0], [0.0, 0.0, 17.0]], "empty": ["Mo 3.28 -1.89 -0.03", "Mo 1.55 0.89 -0.09", "Se 3.20 0.01 1.62", "Se 3.30 0.01 -1.68", "Mo -1.55 0.89 -0.10", "O 0.00 0.00 0.93", "Se 0.00 0.00 -1.90", "Se -1.61 2.77 1.62", "Se -1.66 2.85 -1.68", "Mo 0.00 3.79 -0.03", "Se 1.61 2.77 1.62", "Se 1.66 2.85 -1.68", "Mo -1.63 -4.75 0.00", "Se 0.00 -5.70 1.67", "Se 0.00 -5.73 -1.65", "Mo -3.28 -1.90 -0.03", "Se -1.59 -2.78 1.62", "Se -1.64 -2.86 -1.68", "Mo 1.63 -4.75 0.00", "Mo 0.00 -1.78 -0.10", "Se 1.59 -2.78 1.62", "Se 1.64 -2.86 -1.68", "Se -3.20 0.01 1.62", "Se -3.30 0.01 -1.68"], "landing_from_above": ["Re -0.06 -1.64 1.80", "Mo 3.27 -1.92 0.02", "Mo 1.60 1.05 -0.23", "Se 3.15 0.05 1.58", "Se 3.32 -0.03 -1.71", "Mo -1.58 1.05 -0.22", "O 0.02 0.27 0.81", "Se 0.00 0.37 -2.15", "Se -1.61 2.85 1.54", "Se -1.71 2.98 -1.78", "Mo 0.00 3.85 -0.12", "Se 1.62 2.85 1.53", "Se 1.72 2.99 -1.79", "Mo -1.66 -4.90 0.14", "Se 0.00 -5.84 1.78", "Se 0.00 -5.76 -1.54", "Mo -3.27 -1.93 0.04", "Se -1.88 -3.10 2.00", "Se -1.63 -2.95 -1.56", "Mo 1.65 -4.88 0.14", "Mo 0.00 -1.44 -0.41", "Se 1.83 -3.02 1.97", "Se 1.62 -2.95 -1.57", "Se -3.13 0.04 1.60", "Se -3.31 -0.04 -1.69"], "landing_from_below": ["Re 0.00 -2.04 -1.24", "Mo 3.32 -1.92 -0.01", "Mo 1.59 1.02 -0.12", "Se 3.19 0.02 1.61", "Se 3.31 0.01 -1.66", "Mo -1.59 1.03 -0.12", "O 0.00 0.33 0.97", "Se 0.00 0.22 -2.05", "Se -1.62 2.85 1.61", "Se -1.69 2.93 -1.74", "Mo 0.00 3.83 -0.07", "Se 1.62 2.85 1.60", "Se 1.69 2.93 -1.74", "Mo -1.70 -4.81 -0.07", "Se 0.00 -5.72 1.57", "Se 0.00 -5.76 -1.70", "Mo -3.32 -1.92 -0.01", "Se -1.80 -2.99 1.79", "Se -2.02 -3.03 -1.93", "Mo 1.70 -4.81 -0.07", "Mo 0.00 -1.58 0.92", "Se 1.80 -2.99 1.79", "Se 2.02 -3.03 -1.93", "Se -3.19 0.02 1.61", "Se -3.31 0.01 -1.66"], "top_of_the_path": ["Re 0.00 -1.59 1.57", "Mo 3.27 -1.92 0.01", "Mo 1.58 1.05 -0.19", "Se 3.15 0.04 1.59", "Se 3.31 -0.02 -1.69", "Mo -1.58 1.05 -0.19", "O 0.00 0.35 0.91", "Se 0.00 0.40 -2.15", "Se -1.62 2.85 1.57", "Se -1.71 2.98 -1.76", "Mo 0.00 3.85 -0.09", "Se 1.62 2.85 1.57", "Se 1.71 2.98 -1.76", "Mo -1.66 -4.89 0.11", "Se 0.00 -5.81 1.75", "Se 0.00 -5.77 -1.56", "Mo -3.27 -1.92 0.01", "Se -1.83 -3.04 1.93", "Se -1.69 -2.99 -1.65", "Mo 1.66 -4.89 0.11", "Mo 0.00 -1.53 -0.62", "Se 1.83 -3.04 1.93", "Se 1.69 -2.99 -1.65", "Se -3.15 0.04 1.59", "Se -3.31 -0.02 -1.69"]}, "run_times": ["relaxation with r²SCAN+rVV10 in our DFT code (3 atoms): 7 s on 8 vCPUs (AMD EPYC).", "starting structures, relaxed by the learned potential PET-MAD-S 1.6 (81 atoms): 52 s on 4 vCPUs (AMD EPYC).", "r²SCAN+rVV10 relaxations in our DFT code, with searches for lower electronic states, 26 runs (81 to 82 atoms): 172 to 3,102 s each on 16 vCPUs (AMD EPYC, AMD EPYC 9755, Intel Xeon).", "a search for resting places and paths, by the learned potential PET-MAD-S 1.6 (82 atoms): 4,089 s on 8 vCPUs (AMD EPYC).", "r²SCAN+rVV10 climbing elastic band in our DFT code, with a search for lower electronic states at its top, 9 runs (82 atoms): 2,242 to 6,121 s each on 16 vCPUs (AMD EPYC, AMD EPYC 9755, Intel Xeon).", "single points in our DFT code, with searches for lower electronic states, by r²SCAN+rVV10, rev-vdW-DF2, RPBE, 5 runs (1 to 82 atoms): 138 to 1,839 s each on 16 vCPUs (AMD EPYC, AMD EPYC 9755, Intel Xeon, Intel Xeon 6975P-C).", "HSE06+rVV10 single point in our DFT code, started from r²SCAN+rVV10's, with searches for lower electronic states, 4 runs (1 to 82 atoms): 16 to 153 s each on one H100.", "single points in our DFT code, with searches for lower electronic states, by r²SCAN+rVV10 (81 atoms): 1,012 s on 16 vCPUs (Intel Xeon).", "HSE06+rVV10 single point in our DFT code, started from r²SCAN+rVV10's, with searches for lower electronic states (81 atoms): 54 s on one H200.", "r²SCAN+rVV10 relaxation of the solid metal in our DFT code (2 atoms): 21 s on 8 vCPUs (AMD EPYC 9755)."]}